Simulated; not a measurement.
{"material": "amorphous SiO₂/largely crystalline HfO₂ with an oxide layer of 50% Dy and 50% Ra", "family": "dipole layers between amorphous silica and largely crystalline hafnia", "design": {"dopant": "Dy", "codopant": "Ra", "share": 50}, "added_cations_1e14_per_cm2": {"Dy": 3.63, "Ra": 3.63}, "method": "Learned potentials made this structure. NEP89 quenched the two films, and PET-MAD relaxed them, and then, with every mass set to 25 u, melted the middle of the stack at 5000 K, held it at 3200 K for 4.5 ps, cooled it to 1400 K in 9 ps and then to 100 K, and relaxed it. r²SCAN in our DFT code at 500 eV (PAW, Γ point, dipole correction) then relaxed it for up to 12 steps, towards 0.12 eV/Å. Atoms tagged 0 stayed where the potentials put them, and those tagged 2 moved as one body. The undoped stacks' and crystalline oxides' values were calculated beforehand in our DFT code, with the same PAW files. A threshold shift is the vacuum step of a blank, which is the same stack with a layer of HfO₂, less this stack's. The learned potential is poor for open 4f shells, so it melted Y in place of Dy, and only the DFT relaxation tells the two apart. There Dy is trivalent, with its 4f electrons held in the core, so their levels are left out of the gap.", "check_against_measurements": "This method missed its check: for six elements, differences between mean shifts were 0.32 V off, where 0.25 was allowed and predicting no change gives 0.44. That supports a large change's direction, and not its size. The other quantities are unchecked. Measured with Dy alone, in other stacks: about −0.25 V from a 1 nm cap, of which an unknown share reached the interface (Van Elshocht et al., Journal of Vacuum Science and Technology B 27, 209, 2009). No measured shift was compared for Ra.", "limits": "There is no silicon channel, gate metal or fixed charge, and the layer was put at the interface by hand. The potentials have no explicit long-range electrostatics. PET-MAD's energies favour large dipoles more than r²SCAN's do, so it probably exaggerates differences between layers. The slab's free faces can set its gap. The melt's height is fixed by an assumed volume for each oxide, which the added thickness mostly repeats.", "note": "This is one small glass. Its step scatters from glass to glass by 0.6 to 1.2 V, depending on the layer, so only the mean of many is a prediction. A state's shares are as our DFT code divides it among the atoms, and another division would give other shares.", "caution": "Some of these results are doubtful; see the notes after them.", "zero_of_the_shifts": "The blank only adds HfO₂ to HfO₂, which should shift nothing, yet its vacuum step lies 0.26 ± 0.05 V from that of the stack with no layer, for an unknown cause. So the zero of these shifts is unsure by about that much, and those from the blank were mostly more negative than the measured ones.", "threshold_shift_of_all_cells_V": {"mean": -0.805, "standard_error": 0.084, "cells": 126, "mean_from_the_stack_with_no_layer": -0.534}, "r2SCAN": {"vacuum_step_hafnia_less_silica_eV": -0.878, "slab_gap_eV": 4.003, "highest_filled_state_shares": {"Si": 0.0, "O": 0.96, "Hf": 0.04, "Dy": 0.0, "Ra": 0.0}, "lowest_empty_state_shares": {"Si": 0.01, "O": 0.51, "Hf": 0.13, "Dy": 0.21, "Ra": 0.14}, "threshold_shift_V": -0.963, "largest_force_left_eV_per_angstrom": 0.085, "dopants": {"Dy": {"effective_coordination_number": 4.46, "oxygen_bond_angstrom": 2.204, "share_of_its_oxygens_on_Si": 0.5, "share_of_its_oxygens_on_Hf": 0.5}, "Ra": {"effective_coordination_number": 6.11, "oxygen_bond_angstrom": 2.763, "share_of_its_oxygens_on_Si": 0.15, "share_of_its_oxygens_on_Hf": 0.85}}, "Si_O_Si_bridges": 44, "oxygens_on_one_Si": 8, "O_O_bonds": 0}, "structure_from_the_learned_potentials": {"cell_angstrom": [10.5, 10.5, 30.0], "elements": "Si O O O O Si Si O O O Si O Si O O Si Si O Si Si O O O O O O O Si O O Si O O O O O O O Si O Si Si O O Si O Si O O O O Si O O O O Si O O O Si O O Si O O Si O O Si Si Si O O O O Hf O O Hf Hf O O O O O Hf O O O O O Hf O O O Hf O O O O O O Hf O O Hf Hf Hf O O O O O Hf O O Hf Hf Hf O O Hf O O Hf O O O O Hf Hf O O Hf O Hf O Hf Hf O Hf Hf O O O O O Dy O O Dy Ra Ra O Ra O Dy Dy O O Ra", "tags": "111110100100100011010101010011010011110010011010100100100001111001011011112111211211121112121122212211112122121221111112222221212122112222122222111111111111111111", "positions_angstrom": [[7.748, 6.369, 12.137], [9.088, 0.817, 10.61], [2.108, 7.976, 11.367], [1.555, 0.115, 16.789], [5.87, 3.132, 13.471], [1.683, 9.349, 6.079], [9.058, 7.168, 9.649], [3.358, 4.165, 8.675], [4.925, 0.256, 5.836], [8.712, 8.722, 10.144], [9.61, 0.079, 6.263], [5.833, 0.377, 8.303], [2.71, 1.796, 11.446], [0.012, 7.313, 8.955], [5.95, 8.423, 5.507], [5.747, 9.278, 8.573], [8.532, 2.272, 10.155], [0.157, 4.552, 12.556], [7.364, 8.308, 6.351], [6.993, 3.579, 12.398], [2.105, 6.207, 7.922], [8.508, 5.995, 13.524], [8.967, 1.576, 6.085], [8.405, 3.406, 13.286], [4.511, 8.769, 7.628], [5.661, 9.003, 10.169], [7.072, 8.589, 7.934], [4.584, 9.181, 6.034], [7.224, 2.609, 11.103], [2.559, 0.155, 11.792], [1.116, 0.447, 8.384], [3.444, 2.239, 12.79], [8.209, 4.13, 6.775], [3.106, 8.949, 5.356], [10.147, 0.057, 14.676], [3.103, 5.644, 12.715], [6.752, 5.102, 11.885], [5.64, 10.112, 12.681], [8.014, 2.541, 7.007], [8.266, 6.064, 8.676], [8.992, 9.481, 14.203], [0.682, 6.831, 7.55], [0.907, 7.991, 6.472], [0.143, 9.491, 11.846], [5.719, 8.757, 11.795], [1.533, 2.036, 8.369], [9.184, 9.838, 11.243], [8.243, 2.182, 8.579], [1.383, 4.956, 10.175], [2.145, 10.183, 7.391], [6.48, 2.259, 6.599], [1.589, 9.471, 11.172], [10.131, 0.107, 7.821], [10.202, 5.732, 6.894], [6.968, 7.757, 12.153], [7.892, 6.78, 6.182], [8.597, 5.654, 7.126], [3.987, 2.076, 7.409], [8.492, 9.428, 5.944], [8.957, 6.389, 11.063], [9.445, 4.655, 13.628], [3.653, 6.34, 10.187], [9.613, 3.467, 10.378], [5.31, 1.259, 7.04], [0.48, 10.253, 5.385], [3.51, 1.946, 10.052], [3.064, 2.584, 8.607], [1.338, 10.129, 9.733], [4.455, 7.866, 12.243], [2.675, 5.5, 9.242], [3.296, 6.874, 11.712], [0.501, 3.937, 11.077], [2.485, 9.22, 14.321], [4.077, 5.447, 15.806], [2.029, 9.299, 22.83], [3.688, 5.286, 20.959], [5.677, 1.393, 20.561], [4.887, 0.71, 15.639], [9.028, 9.299, 22.829], [3.515, 1.384, 16.97], [4.18, 9.335, 19.402], [3.779, 8.973, 24.643], [0.283, 2.703, 20.817], [7.18, 2.56, 20.048], [9.395, 2.889, 18.72], [2.025, 1.327, 22.629], [1.005, 9.152, 15.505], [3.67, 7.84, 20.651], [4.498, 2.921, 17.807], [5.528, 4.048, 22.829], [3.908, 2.613, 20.562], [9.029, 4.051, 22.832], [5.396, 6.545, 20.453], [3.822, 8.408, 17.651], [3.778, 1.28, 24.583], [0.277, 6.532, 24.594], [3.78, 10.412, 23.112], [0.436, 0.139, 20.822], [7.279, 6.531, 24.588], [2.03, 4.051, 22.828], [7.339, 0.18, 20.99], [7.698, 1.905, 16.175], [3.856, 0.097, 21.058], [3.618, 4.045, 19.197], [0.281, 3.721, 24.642], [9.667, 5.524, 18.191], [5.528, 7.827, 24.219], [0.277, 10.414, 23.114], [3.278, 6.57, 17.145], [7.277, 3.721, 24.644], [1.004, 8.136, 19.696], [0.278, 8.975, 24.642], [9.026, 1.327, 22.632], [7.621, 9.69, 15.015], [2.028, 6.697, 20.557], [2.505, 0.277, 18.972], [0.378, 5.47, 20.914], [0.258, 4.187, 19.32], [0.647, 9.819, 18.675], [9.028, 7.827, 24.22], [9.03, 6.578, 22.635], [3.78, 6.531, 24.591], [5.528, 2.576, 24.218], [5.526, 1.326, 22.633], [0.278, 1.281, 24.585], [2.048, 1.533, 20.567], [7.276, 8.972, 24.643], [9.387, 0.278, 18.826], [5.526, 6.574, 22.635], [9.812, 8.119, 14.603], [9.028, 2.576, 24.218], [2.027, 7.828, 24.223], [1.887, 2.964, 18.832], [7.097, 5.624, 20.85], [0.279, 5.166, 23.12], [5.529, 9.298, 22.827], [3.779, 5.165, 23.118], [7.279, 1.28, 24.59], [9.053, 1.573, 20.37], [7.279, 5.163, 23.117], [2.027, 6.578, 22.638], [2.029, 2.576, 24.215], [7.28, 10.414, 23.116], [3.778, 3.722, 24.643], [10.189, 8.678, 17.28], [1.612, 7.145, 16.168], [5.246, 0.468, 18.777], [2.75, 2.488, 15.579], [3.759, 4.1, 14.12], [6.002, 8.256, 19.601], [2.148, 5.576, 18.718], [10.073, 6.562, 16.355], [8.793, 7.561, 20.305], [7.078, 3.926, 17.765], [9.978, 4.663, 15.136], [7.289, 9.936, 17.515], [8.429, 9.883, 12.691], [3.794, 0.17, 13.729], [6.799, 1.197, 14.456], [4.827, 5.662, 18.633], [1.289, 2.536, 11.327], [10.413, 2.216, 16.152]]}, "structure_after_r2SCAN": {"cell_angstrom": [10.5, 10.5, 30.0], "elements": "Si O O O O Si Si O O O Si O Si O O Si Si O Si Si O O O O O O O Si O O Si O O O O O O O Si O Si Si O O Si O Si O O O O Si O O O O Si O O O Si O O Si O O Si O O Si Si Si O O O O Hf O O Hf Hf O O O O O Hf O O O O O Hf O O O Hf O O O O O O Hf O O Hf Hf Hf O O O O O Hf O O Hf Hf Hf O O Hf O O Hf O O O O Hf Hf O O Hf O Hf O Hf Hf O Hf Hf O O O O O Dy O O Dy Ra Ra O Ra O Dy Dy O O Ra", "tags": "111110100100100011010101010011010011110010011010100100100001111001011011112111211211121112121122212211112122121221111112222221212122112222122222111111111111111111", "positions_angstrom": [[7.786, 6.351, 12.126], [9.165, 0.807, 10.579], [2.199, 7.996, 11.316], [1.916, 0.138, 16.584], [5.964, 3.068, 13.447], [1.683, 9.349, 6.079], [9.062, 7.166, 9.649], [3.358, 4.165, 8.675], [4.925, 0.256, 5.836], [8.73, 8.722, 10.128], [9.61, 0.079, 6.263], [5.833, 0.377, 8.303], [2.738, 1.815, 11.431], [0.012, 7.313, 8.955], [5.95, 8.423, 5.507], [5.747, 9.278, 8.573], [8.585, 2.256, 10.145], [0.19, 4.598, 12.526], [7.364, 8.308, 6.351], [7.077, 3.548, 12.39], [2.105, 6.207, 7.922], [8.544, 6.01, 13.518], [8.967, 1.576, 6.085], [8.488, 3.424, 13.275], [4.511, 8.769, 7.628], [5.66, 8.969, 10.147], [7.072, 8.589, 7.934], [4.584, 9.181, 6.034], [7.291, 2.578, 11.099], [2.605, 0.187, 11.77], [1.116, 0.447, 8.384], [3.507, 2.286, 12.736], [8.209, 4.13, 6.775], [3.106, 8.949, 5.356], [10.31, 0.04, 14.584], [3.108, 5.631, 12.683], [6.802, 5.07, 11.884], [5.707, 10.084, 12.616], [8.014, 2.541, 7.007], [8.266, 6.064, 8.676], [9.144, 9.454, 14.166], [0.682, 6.831, 7.55], [0.907, 7.991, 6.472], [0.203, 9.449, 11.808], [5.759, 8.719, 11.771], [1.533, 2.036, 8.369], [9.245, 9.827, 11.222], [8.243, 2.182, 8.579], [1.38, 4.97, 10.154], [2.145, 10.183, 7.391], [6.48, 2.259, 6.599], [1.66, 9.484, 11.165], [10.131, 0.107, 7.821], [10.202, 5.732, 6.894], [7.027, 7.744, 12.106], [7.892, 6.78, 6.182], [8.597, 5.654, 7.126], [3.987, 2.076, 7.409], [8.492, 9.428, 5.944], [8.992, 6.369, 11.048], [9.502, 4.689, 13.626], [3.684, 6.317, 10.168], [9.653, 3.461, 10.352], [5.31, 1.259, 7.04], [0.48, 10.253, 5.385], [3.533, 1.946, 10.032], [3.064, 2.584, 8.607], [1.364, 10.133, 9.723], [4.542, 7.782, 12.229], [2.675, 5.5, 9.242], [3.34, 6.86, 11.695], [0.524, 3.949, 11.071], [2.645, 9.258, 14.079], [4.429, 5.557, 15.635], [2.578, 9.44, 22.639], [4.226, 5.4, 20.766], [6.204, 1.517, 20.363], [5.102, 0.755, 15.543], [9.577, 9.44, 22.638], [3.862, 1.543, 16.901], [4.688, 9.432, 19.225], [4.328, 9.114, 24.452], [0.811, 2.848, 20.663], [7.688, 2.704, 19.896], [9.885, 3.071, 18.589], [2.574, 1.468, 22.438], [1.246, 9.201, 15.343], [4.24, 7.954, 20.52], [4.993, 3.026, 17.605], [6.077, 4.189, 22.638], [4.45, 2.737, 20.357], [9.578, 4.192, 22.641], [5.936, 6.647, 20.249], [4.199, 8.516, 17.505], [4.327, 1.421, 24.392], [0.826, 6.673, 24.403], [4.329, 10.553, 22.921], [1.017, 0.266, 20.642], [7.828, 6.672, 24.397], [2.578, 4.192, 22.636], [7.893, 0.311, 20.785], [7.992, 1.907, 16.111], [4.348, 0.219, 20.864], [4.149, 4.164, 18.99], [0.83, 3.862, 24.451], [10.142, 5.699, 18.142], [6.077, 7.968, 24.028], [0.826, 10.555, 22.922], [3.663, 6.699, 16.963], [7.826, 3.862, 24.453], [1.618, 8.285, 19.524], [0.826, 9.116, 24.451], [9.575, 1.468, 22.441], [7.791, 9.648, 15.001], [2.594, 6.825, 20.38], [3.022, 0.449, 18.728], [0.932, 5.623, 20.755], [0.775, 4.325, 19.182], [1.159, 9.938, 18.489], [9.577, 7.968, 24.029], [9.578, 6.72, 22.444], [4.329, 6.672, 24.4], [6.077, 2.717, 24.027], [6.075, 1.467, 22.442], [0.827, 1.422, 24.394], [2.57, 1.664, 20.384], [7.826, 9.113, 24.452], [9.975, 0.484, 18.648], [6.075, 6.715, 22.444], [9.99, 8.102, 14.552], [9.577, 2.717, 24.027], [2.576, 7.969, 24.032], [2.401, 3.09, 18.656], [7.632, 5.751, 20.668], [0.828, 5.307, 22.929], [6.078, 9.439, 22.636], [4.328, 5.306, 22.927], [7.828, 1.421, 24.399], [9.55, 1.742, 20.192], [7.828, 5.304, 22.926], [2.576, 6.72, 22.447], [2.578, 2.717, 24.024], [7.829, 10.555, 22.925], [4.327, 3.863, 24.452], [10.578, 8.727, 17.221], [1.967, 7.222, 16.007], [5.771, 0.544, 18.643], [3.029, 2.642, 15.529], [3.968, 4.137, 14.06], [6.504, 8.346, 19.361], [2.646, 5.688, 18.536], [10.448, 6.622, 16.266], [9.385, 7.686, 20.101], [7.61, 4.106, 17.593], [10.059, 4.708, 15.123], [7.862, 9.968, 17.524], [8.519, 9.871, 12.676], [3.969, 0.279, 13.686], [7.019, 1.181, 14.493], [5.345, 5.775, 18.441], [1.315, 2.551, 11.322], [10.683, 2.232, 16.06]]}, "notes_on_the_results": {"known_limit": "Where our DFT code holds a lanthanide's 4f shell in the core, it uses pslibrary's PAW files with an added f projector. That projector was set by agreement with VASP, so a repeat in VASP isn't wholly independent. "}, "run_times": ["melt and quench of 2 cells with the learned potential PET-MAD, 64 runs (162 atoms): 3,016 to 5,166 s each on 4 vCPUs (AMD EPYC, Intel Xeon).", "r²SCAN relaxation in our DFT code, 126 runs (162 atoms): 286 to 3,027 s each on 16 vCPUs (AMD EPYC, Intel Xeon).", "HSE06 single point in our DFT code, 4 runs (162 atoms): 567 to 840 s each on 16 vCPUs (AMD EPYC)."]}